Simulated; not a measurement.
{"title": "NH₃(g) + C₂H₅* → NH₂* + C₂H₆(g), at a surface In atom on otherwise H-covered InN(0001)", "sort": "exchange with a surface group", "process": "epitaxy on InN from the vapour, or its doping, pretreatment or contamination", "equation": "NH₃(g) + C₂H₅* → NH₂* + C₂H₆(g)", "surface": "H-covered InN(0001): the face that ends in In. Three top atoms in four bear H, except at the reacting site. The site is two neighbouring top atoms (In and In), of which the first bears C₂H₅ and the second H. The step takes place at the first of those two atoms. In the equation, * marks a group on the surface.", "molecules": ["ammonia"], "series": [{"series": "exchange with a surface group, as the crystal changes (reaction: NH₃(g) + C₂H₅* → NH₂* + C₂H₆(g); face: (0001); cover of the other sites: H; other atom's group: H)", "what_changes": "the crystal", "here": "InN, at a surface In atom, with one top atom in four uncovered"}, {"series": "exchange with a surface group, as the reaction changes (crystal: InN; face: (0001); cover of the other sites: H; other atom's group: H; at a surface In atom, with one top atom in four uncovered)", "what_changes": "the reaction", "here": "NH₃(g) + C₂H₅* → NH₂* + C₂H₆(g)"}], "method": {"slab": "The slab has 8 atomic layers, and was built at the bulk's r²SCAN+rVV10 lattice constants. Its lowest two layers are held, as is the underside's ending of H on three dangling bonds in four and BF₃ on the fourth. The top's reconstruction and cover were chosen, and weren't tested against others. For this record DFT relaxed all but the 45 held atoms of the slab's 132 (In₄₈B₃C₂H₂₂N₄₈F₉), in a periodic cell of 12.25 by 12.25 Å at 120° (1.30 nm²) that is 27.5 Å high.", "dft": "Plane-wave PAW DFT in our DFT code, with a cutoff of 570 eV (around which the plane waves fade out), a 2×2 mesh of k-points shifted from Γ by 0.5 and 0.5 of a step, Gaussian smearing of 0.02 eV and a dipole correction. Each gas is one molecule in a box, at the same cutoff. Structures were converged on r²SCAN+rVV10's own forces, to 0.03 eV/Å unless a doubt says otherwise, by our optimiser, in which a learned potential only chooses the next point. Each energy is then a single point with a search for lower electronic states, magnetic ones included. The values in HSE06-D3(BJ), rev-vdW-DF2, RPBE and ωB97M-V are such single points on r²SCAN+rVV10's structures, and not those methods' own minima or saddles. RPBE has no dispersion term, so can put a state that dispersion binds, as it does a large adsorbed molecule, far too high. The values on a finer k-mesh are single points on the same structures. VASP 6.6.1 repeated r²SCAN+rVV10's single points, with its own PAW datasets and a cutoff of 600 eV.", "search": "Paths were searched with the potential PET-MAD (PET-MAD-S 1.6, learned from r²SCAN without spin), with D3(BJ) added. From 2 choices of reacting atoms it relaxed 97 poses with the bonds half made, tried to climb from 3 of them to saddles, and drove the bonds from 10 other starts, and found 13 paths, repeats included. A first search, which drew the gas to the group's own site, gave a higher path. This one drew it to the bare atoms beside that site. 2 of the lowest paths were then tried in DFT. The record gives one that runs downhill from the gas if there is one, and otherwise the lowest, preferring those without side reactions. Each saddle has a negative curvature in DFT, and was followed down on both sides. A lower path, or another reaction altogether, may exist. Any barrier between the gas and the path's start wasn't searched for in DFT.", "zero_point_terms": "They are harmonic, from the vibrations of 18 atoms at and around the reacting bonds, with all the others held. Each is for r²SCAN+rVV10's own states, and needn't suit a method whose value is between others.", "warnings": "The optimiser's points go through the program's interface for dynamics, which can warn of a trajectory's energy whenever the search jumps to an unrelated structure. A real change of electronic state at a given structure shows against its single point, and is then listed as a doubt."}, "known_errors": ["This sort of step hasn't been checked against measurements. Where 17 of our saddles' energies from the gas were set against experiments, mostly for small molecules on silicon and metals, r²SCAN+rVV10 was off by 0.38 eV on average (70% of their mean size), and too low in 16. On the same structures the error was 0.30 eV (55%) in rev-vdW-DF2, 0.28 eV (51%) in RPBE.", "In 94 random steps of this kind, a second search with two to four times the tries found a path more than 0.1 eV lower, or one with no barrier, in 6, where barriers averaged 1.0 eV. Six slower ones hadn't ended, and neither search can find a mechanism that wasn't among its routes.", "On our structures, mostly of non-metals, VASP's single points repeated 133 of r²SCAN+rVV10's barriers to 0.008 eV on average (1% of their mean size), and 159 reaction energies to 0.012 eV (1%). A finer k-mesh moved such values by under 0.01 eV on average (under 1%), and by 0.17 eV at most.", "Energies are electronic ones, extrapolated to no smearing, with no zero-point, thermal or entropy terms and no spin–orbit coupling. They hold for this slab and coverage, and the slab's size wasn't varied for this case."], "doubts": ["Some of these results are doubtful; see the notes after them."], "reacting_bonds": {"site_and_mechanism": "the molecule's H atom bonds to the surface group's C atom, and the rest of the molecule stays on the surface", "bonds_to_form": ["H134–C126"], "bonds_to_break": ["N133–H134", "In6–C126"], "pairs_that_the_search_drew_together": ["N133–In1"]}, "outcome": "One saddle was found on the path.", "values": [{"quantity": "barrier", "definition": "The energy of the saddle less that of the adsorbed complex. The path itself starts 0.15 eV above the latter, and no barrier between those two was calculated.", "eV": {"r²SCAN+rVV10": 1.43, "HSE06-D3(BJ)": 1.51, "rev-vdW-DF2": 1.38, "RPBE": 1.37, "ωB97M-V": 1.66, "r²SCAN+rVV10 on a finer k-mesh": 1.42, "r²SCAN+rVV10 in VASP": 1.42}, "agreement": "The slab's 4 methods with dispersion span 0.28 eV, or 20% of r²SCAN+rVV10's value.", "zero_point_term_to_add_eV": {"r²SCAN+rVV10": -0.14}}, {"quantity": "saddle's energy from the gas", "definition": "The energy of the saddle less that of the reactants apart. It's negative where the saddle lies below the gas's level.", "eV": {"r²SCAN+rVV10": -0.15, "HSE06-D3(BJ)": -0.08, "rev-vdW-DF2": -0.01, "RPBE": 0.43, "ωB97M-V": 0.01, "r²SCAN+rVV10 on a finer k-mesh": -0.15, "r²SCAN+rVV10 in VASP": -0.16}, "agreement": "The slab's 4 methods with dispersion lie on both sides of zero, and span 0.16 eV, or 107% of r²SCAN+rVV10's value. RPBE, without dispersion, has the opposite sign to r²SCAN+rVV10.", "zero_point_term_to_add_eV": {"r²SCAN+rVV10": -0.02}}, {"quantity": "reverse barrier", "definition": "The energy of the saddle less that of the path's end.", "eV": {"r²SCAN+rVV10": 0.5, "HSE06-D3(BJ)": 0.52, "rev-vdW-DF2": 0.51, "RPBE": 0.68, "ωB97M-V": 0.64, "r²SCAN+rVV10 on a finer k-mesh": 0.5, "r²SCAN+rVV10 in VASP": 0.49}, "agreement": "The slab's 4 methods with dispersion span 0.14 eV, or 28% of r²SCAN+rVV10's value.", "zero_point_term_to_add_eV": {"r²SCAN+rVV10": -0.08}}, {"quantity": "adsorption energy", "definition": "The energy of the adsorbed complex less that of the reactants apart. It's negative where the gas binds, before it reacts. Only places near the reacting sites were searched.", "eV": {"r²SCAN+rVV10": -1.58, "HSE06-D3(BJ)": -1.6, "rev-vdW-DF2": -1.38, "RPBE": -0.93, "ωB97M-V": -1.65, "r²SCAN+rVV10 on a finer k-mesh": -1.58, "r²SCAN+rVV10 in VASP": -1.58}, "agreement": "The slab's 4 methods with dispersion agree on the sign, and span 0.27 eV, or 17% of r²SCAN+rVV10's value. RPBE, without dispersion, has the same sign as r²SCAN+rVV10.", "zero_point_term_to_add_eV": {"r²SCAN+rVV10": 0.12}}, {"quantity": "reaction energy", "definition": "The energy of the products apart less that of the reactants apart. It's negative where the step releases energy. The surface after was relaxed from this path's end, and may not be in its lowest form.", "eV": {"r²SCAN+rVV10": -0.78, "HSE06-D3(BJ)": -0.66, "rev-vdW-DF2": -0.71, "RPBE": -0.87, "ωB97M-V": -0.7, "r²SCAN+rVV10 on a finer k-mesh": -0.78, "r²SCAN+rVV10 in VASP": -0.77}, "agreement": "The slab's 4 methods with dispersion agree on the sign, and span 0.12 eV, or 15% of r²SCAN+rVV10's value. RPBE, without dispersion, has the same sign as r²SCAN+rVV10.", "zero_point_term_to_add_eV": {"r²SCAN+rVV10": 0.06}}, {"quantity": "reaction energy before anything leaves", "definition": "The energy of the path's end less that of the reactants apart.", "eV": {"r²SCAN+rVV10": -0.65, "HSE06-D3(BJ)": -0.6, "rev-vdW-DF2": -0.52, "RPBE": -0.25, "ωB97M-V": -0.63, "r²SCAN+rVV10 on a finer k-mesh": -0.65, "r²SCAN+rVV10 in VASP": -0.65}, "agreement": "The slab's 4 methods with dispersion agree on the sign, and span 0.13 eV, or 20% of r²SCAN+rVV10's value. RPBE, without dispersion, has the same sign as r²SCAN+rVV10.", "zero_point_term_to_add_eV": {"r²SCAN+rVV10": 0.06}}, {"quantity": "desorption energy of what leaves", "definition": "The energy of the products apart less that of the path's end. It includes the surface's relaxation afterwards, and no barrier to it was searched for.", "eV": {"r²SCAN+rVV10": -0.13, "HSE06-D3(BJ)": -0.06, "rev-vdW-DF2": -0.19, "RPBE": -0.62, "ωB97M-V": -0.07, "r²SCAN+rVV10 on a finer k-mesh": -0.13, "r²SCAN+rVV10 in VASP": -0.13}, "agreement": "The slab's 4 methods with dispersion agree on the sign, and span 0.13 eV, or 100% of r²SCAN+rVV10's value. RPBE, without dispersion, has the same sign as r²SCAN+rVV10.", "zero_point_term_to_add_eV": {"r²SCAN+rVV10": 0.01}}], "rate_constants": {"about": "log₁₀ of rates in s⁻¹ over one saddle at one site, by harmonic transition-state theory. Each takes its method's energies, and r²SCAN+rVV10's quantum vibrations of the atoms that the zero-point terms cover, with those under 50 cm⁻¹ raised to that. The spread is that of the methods with dispersion. It isn't the whole error, since tunnelling, other paths, anharmonic motion and the other atoms' entropy are left out. None is given where a barrier is too low for the theory, or from a molecule that the method binds by under 3kT. They haven't been checked against measurements, and aren't rates of growth or etching.", "tables": [{"of": "From the gas over the saddle. It's for a free site and an ideal gas at 1 Torr, and holds while adsorbed molecules mostly desorb again. None is given where they would mostly fill the site.", "rates": [{"celsius": 400, "log10_per_second": {"r²SCAN+rVV10": null, "HSE06-D3(BJ)": null, "rev-vdW-DF2": 2.4, "RPBE": -0.9, "ωB97M-V": null}}, {"celsius": 550, "log10_per_second": {"r²SCAN+rVV10": 3.3, "HSE06-D3(BJ)": 2.8, "rev-vdW-DF2": 2.4, "RPBE": -0.3, "ωB97M-V": 2.3}, "spread_in_decades": 1.0}, {"celsius": 700, "log10_per_second": {"r²SCAN+rVV10": 3.2, "HSE06-D3(BJ)": 2.8, "rev-vdW-DF2": 2.4, "RPBE": 0.1, "ωB97M-V": 2.3}, "spread_in_decades": 0.9}]}, {"of": "From the adsorbed complex over the saddle. The molecule can desorb instead, so this doesn't rank gases by how readily they react.", "rates": [{"celsius": 400, "log10_per_second": {"r²SCAN+rVV10": 2.4, "HSE06-D3(BJ)": 1.7, "rev-vdW-DF2": 2.8, "RPBE": 2.9, "ωB97M-V": 0.6}, "spread_in_decades": 2.2}, {"celsius": 550, "log10_per_second": {"r²SCAN+rVV10": 4.2, "HSE06-D3(BJ)": 3.6, "rev-vdW-DF2": 4.5, "RPBE": 4.5, "ωB97M-V": 2.7}, "spread_in_decades": 1.8}, {"celsius": 700, "log10_per_second": {"r²SCAN+rVV10": 5.4, "HSE06-D3(BJ)": 5.0, "rev-vdW-DF2": 5.7, "RPBE": 5.7, "ωB97M-V": 4.2}, "spread_in_decades": 1.5}]}]}, "notes": ["A separate search over sites and conformers found no product of this equation alone that lies more than 0.05 eV below this path's."], "states": {"about": "All of these are r²SCAN+rVV10's, unless a key names another method. An atom's number is its place in the cell, and a bonded neighbour is any atom within about 1.3 times the sum of the covalent radii, which at a saddle can be a mere contact. Energies count from the surface before the step, with any arriving gas far away. An imaginary wavenumber is from DFT's curvature along a direction that the optimiser's model gave, so its size is a lower limit. Stiff vibrations are the harmonic ones above 1300 cm⁻¹, of the atoms around the reacting bonds alone. A slab's gap and edges are those of the whole thin slab at its k-points, surface states and underside included, so they aren't the material's own. Those points omit Γ, so they can overstate even the slab's gap, and serve only to compare states. Where a molecule has no bound empty level, its LUMO is a state of its box. The dipole is the whole cell's, and is positive where its positive end is on top.", "in_order": [{"state": "the surface before the step", "is": "a minimum", "lengths_Å": {"In6–C126": 2.2}, "bonded_neighbours_Å": {"In1": "N16 2.11, N13 2.11, N23 2.12", "In6": "C126 2.20, N17 2.20, N20 2.20, N16 2.21", "C126": "H131 1.09, H132 1.09, C127 1.53, In6 2.20"}, "bader_charges_e": {"In1": 1.48, "In6": 1.42, "C126": -0.31}, "gap_eV": {"r²SCAN+rVV10": 1.36, "HSE06-D3(BJ)": 1.98}, "band_edges_from_the_vacuum_eV": {"r²SCAN+rVV10": {"highest_filled": -6.34, "lowest_empty": -4.98}, "HSE06-D3(BJ)": {"highest_filled": -6.8, "lowest_empty": -4.82}}, "dipole_e_Å": 0.97}, {"state": "the arriving gas", "is": "a molecule of NH₃", "lengths_Å": {"N133–H134": 1.01}, "stiff_vibrations_per_cm": [1670, 1670, 3475, 3593, 3595], "bonded_neighbours_Å": {"N133": "H136 1.01, H134 1.01, H135 1.01", "H134": "N133 1.01"}, "bader_charges_e": {"N133": -1.05, "H134": 0.35}, "homo_lumo_gap_eV": {"r²SCAN+rVV10": 6.24, "HSE06-D3(BJ)": 6.76}}, {"state": "the adsorbed complex", "is": "a minimum off the path, the lowest that was found with the gas whole, which may lie at another site", "energy_eV": -1.58, "lengths_Å": {"N133–H134": 1.02, "N133–In1": 2.3, "H135–In1": 2.81}, "bonded_neighbours_Å": {"In1": "N13 2.13, N16 2.13, N23 2.13, N133 2.30", "N133": "H134 1.02, H136 1.02, H135 1.02, In1 2.30", "H134": "N133 1.02", "H135": "N133 1.02"}, "bader_charges_e": {"In1": 1.56, "N133": -1.15, "H134": 0.42, "H135": 0.43, "sum over the atoms from the gas": 0.12}, "gap_eV": {"r²SCAN+rVV10": 1.38, "HSE06-D3(BJ)": 2.01}, "dipole_e_Å": 1.38}, {"state": "the path's start", "is": "a minimum", "energy_eV": -1.43, "lengths_Å": {"H134–C126": 3.06, "N133–H134": 1.02, "In6–C126": 2.2, "N133–In1": 2.3}}, {"state": "the saddle", "is": "a saddle", "energy_eV": -0.15, "lengths_Å": {"H134–C126": 1.36, "N133–H134": 1.44, "In6–C126": 2.43, "N133–In1": 2.15}, "angles_deg": {"N133–H134–C126": 159, "In6–C126–H134": 70}, "imaginary_wavenumber_per_cm": 1273, "bonded_neighbours_Å": {"In1": "N23 2.15, N133 2.15, N13 2.16, N16 2.18", "In6": "N16 2.13, N17 2.14, N20 2.17, C126 2.43", "C126": "H131 1.09, H132 1.11, H134 1.36, C127 1.53, In6 2.43", "N133": "H136 1.02, H135 1.02, In1 2.15", "H134": "C126 1.36"}, "bader_charges_e": {"In1": 1.57, "In6": 1.54, "C126": -0.37, "N133": -1.21, "H134": 0.34}, "gap_eV": {"r²SCAN+rVV10": 1.38, "HSE06-D3(BJ)": 2.01}, "dipole_e_Å": 1.19}, {"state": "the path's end", "is": "a minimum", "energy_eV": -0.65, "lengths_Å": {"H134–C126": 1.11, "N133–H134": 2.4, "In6–C126": 2.85, "N133–In1": 2.08}, "bonded_neighbours_Å": {"In1": "N133 2.08, N23 2.17, N13 2.18, N16 2.21", "In6": "N16 2.10, N17 2.11, N20 2.14", "C126": "H131 1.09, H132 1.10, H134 1.11, C127 1.52", "N133": "H136 1.02, H135 1.02, In1 2.08", "H134": "C126 1.11"}, "bader_charges_e": {"In1": 1.56, "In6": 1.53, "C126": -0.03, "N133": -1.25, "H134": -0.01}, "gap_eV": {"r²SCAN+rVV10": 1.28, "HSE06-D3(BJ)": 1.98}, "dipole_e_Å": 1.07}, {"state": "the surface after the step", "is": "a minimum", "lengths_Å": {"N133–In1": 2.28}, "stiff_vibrations_per_cm": [1537, 3427, 3519], "bonded_neighbours_Å": {"In1": "N13 2.16, N16 2.16, N23 2.17, N133 2.28", "In6": "N16 2.14, N17 2.15, N20 2.19, N133 2.28", "N133": "H136 1.02, H135 1.02, In6 2.28, In1 2.28"}, "bader_charges_e": {"In1": 1.56, "In6": 1.56, "N133": -1.27}, "gap_eV": {"r²SCAN+rVV10": 1.36, "HSE06-D3(BJ)": 1.98}, "band_edges_from_the_vacuum_eV": {"r²SCAN+rVV10": {"highest_filled": -6.23, "lowest_empty": -4.87}, "HSE06-D3(BJ)": {"highest_filled": -6.67, "lowest_empty": -4.68}}, "dipole_e_Å": 1.06, "other_bonds_since_the_reactants": "In6–N133 formed"}, {"state": "the leaving gas", "is": "a molecule of C₂H₆", "lengths_Å": {"H134–C126": 1.09}, "bonded_neighbours_Å": {"C126": "H132 1.09, H134 1.09, H131 1.09, C127 1.52", "H134": "C126 1.09"}, "bader_charges_e": {"C126": 0.06, "H134": -0.02}, "homo_lumo_gap_eV": {"r²SCAN+rVV10": 8.36, "HSE06-D3(BJ)": 8.75}}]}, "structures": {"about": "Positions in Å of the reacting groups and the atoms that hold them, with the vacuum along +z. The slab is periodic in its plane, so two bonded atoms may be printed a cell apart. The minima and saddles are r²SCAN+rVV10's.", "the path's start": "In1 4.09 -0.01 17.09; In6 4.06 3.53 17.43; N13 2.02 0.00 16.55; N16 5.11 1.79 16.58; N17 2.04 3.54 16.59; N20 5.13 5.27 16.56; N23 5.12 -1.79 16.54; C126 4.29 3.79 19.61; C127 3.21 3.28 20.55; H128 3.45 3.52 21.59; H129 2.23 3.73 20.34; H130 3.06 2.20 20.50; H131 5.26 3.35 19.85; H132 4.41 4.87 19.72; N133 4.20 -0.16 19.38; H134 4.42 0.73 19.82; H135 4.94 -0.81 19.63; H136 3.33 -0.50 19.77", "the saddle": "In1 4.08 0.02 17.22; In6 4.07 3.47 17.20; N13 2.02 0.00 16.56; N16 5.16 1.77 16.51; N17 2.02 3.53 16.58; N20 5.12 5.27 16.59; N23 5.10 -1.77 16.59; C126 4.16 3.50 19.63; C127 3.17 3.38 20.79; H128 3.32 4.18 21.52; H129 2.14 3.44 20.44; H130 3.29 2.43 21.30; H131 5.20 3.46 19.97; H132 4.05 4.54 19.25; N133 4.01 0.78 19.24; H134 4.05 2.22 19.19; H135 4.83 0.50 19.78; H136 3.20 0.47 19.75", "the path's end": "In1 4.07 -0.01 17.31; In6 4.08 3.49 17.02; N13 2.02 0.00 16.57; N16 5.15 1.75 16.53; N17 2.01 3.53 16.58; N20 5.14 5.29 16.57; N23 5.11 -1.77 16.59; C126 4.05 3.96 19.83; C127 3.24 3.72 21.10; H128 3.18 4.63 21.70; H129 2.23 3.40 20.86; H130 3.71 2.94 21.70; H131 5.07 4.30 20.02; H132 3.55 4.74 19.22; N133 3.94 0.60 19.30; H134 4.11 2.99 19.31; H135 4.79 0.40 19.82; H136 3.19 0.13 19.80"}, "notes_on_the_results": {"doubts": ["The products apart lie below the path's end, so the surface or the molecule has rearranged, and the desorption energy is no plain binding energy."]}, "run_times": ["relaxations with the learned potential PET-MAD and D3(BJ) (132 atoms): 38 s on 8 vCPUs (AMD EPYC).", "search for the step's paths with the learned potential PET-MAD and D3(BJ), 2 runs (136 atoms): 730 to 803 s each on 16 vCPUs (AMD EPYC, Intel Xeon).", "r²SCAN+rVV10 relaxation in our DFT code, with the learned potential PET-MAD choosing the steps, 10 runs (128 to 136 atoms): 75 to 427 s each on 16 vCPUs (AMD EPYC, Intel Xeon).", "r²SCAN+rVV10 single point in our DFT code, with a search for lower electronic states, 16 runs (128 to 136 atoms): 149 to 466 s each on 16 vCPUs (AMD EPYC, AMD EPYC 9755, Intel Xeon, Intel Xeon 6975P-C).", "r²SCAN+rVV10 relaxation of a molecule in our DFT code, with the learned potential PET-MAD choosing the steps, 3 runs (4 to 8 atoms): 22 to 28 s each on 8 vCPUs (AMD EPYC, Intel Xeon).", "r²SCAN+rVV10 single point of a molecule in our DFT code, with a search for lower electronic states, 6 runs (4 to 8 atoms): 16 to 73 s each on 8 vCPUs (AMD EPYC, Intel Xeon).", "r²SCAN+rVV10 search for saddles and their ends in our DFT code, with the learned potential PET-MAD choosing the steps, 2 runs (136 atoms): 1,254 to 2,246 s each on 16 vCPUs (Intel Xeon).", "rev-vdW-DF2 single point of a molecule in our DFT code, with a search for lower electronic states, 3 runs (4 to 8 atoms): 11 to 19 s each on 8 vCPUs (AMD EPYC).", "RPBE single point of a molecule in our DFT code, with a search for lower electronic states, 3 runs (4 to 8 atoms): 7 to 12 s each on 8 vCPUs (AMD EPYC).", "HSE06-D3(BJ) single point of a molecule in our DFT code, with a search for lower electronic states, 3 runs (4 to 8 atoms): 12 to 21 s each on 8 vCPUs (AMD EPYC).", "ωB97M-V single point of a molecule in our DFT code, with a search for lower electronic states, 3 runs (4 to 8 atoms): 30 to 53 s each on 8 vCPUs (AMD EPYC).", "rev-vdW-DF2 single point in our DFT code, with a search for lower electronic states (132 atoms): 257 s on 16 vCPUs (Intel Xeon).", "RPBE single point in our DFT code, with a search for lower electronic states (132 atoms): 202 s on 16 vCPUs (AMD EPYC 9755).", "HSE06-D3(BJ) single point in our DFT code, with a search for lower electronic states (132 atoms): 30 s on one H100.", "ωB97M-V single point in our DFT code, with a search for lower electronic states (132 atoms): 85 s on one H100.", "r²SCAN+rVV10 single point in our DFT code, with a search for lower electronic states (132 atoms): 987 s on 32 vCPUs (Intel Xeon).", "rev-vdW-DF2 single points on 4 structures in our DFT code, with a search for lower electronic states, 2 runs (136 atoms): 939 to 1,673 s each on 16 vCPUs (Intel Xeon).", "RPBE single points on 4 structures in our DFT code, with a search for lower electronic states, 2 runs (136 atoms): 608 to 708 s each on 16 vCPUs (AMD EPYC, Intel Xeon).", "HSE06-D3(BJ) single points on 4 structures in our DFT code, with a search for lower electronic states (136 atoms): 8,450 s on 16 vCPUs (Intel Xeon).", "a run of our DFT code that needed more memory (128 atoms): 3,332 s on 16 vCPUs (Intel Xeon).", "ωB97M-V single points on 4 structures in our DFT code, with a search for lower electronic states, 2 runs (136 atoms): 314 to 320 s each on one H100.", "r²SCAN+rVV10 single points on 4 structures in our DFT code, with a search for lower electronic states, 2 runs (136 atoms): 2,006 to 2,236 s each on 32 vCPUs (AMD EPYC, Intel Xeon).", "r²SCAN+rVV10 force constants by finite differences in our DFT code, 10 runs (128 to 136 atoms): 1,263 to 4,227 s each on 16 vCPUs (AMD EPYC, Intel Xeon).", "r²SCAN+rVV10 force constants by finite differences in our DFT code, 3 runs (4 to 8 atoms): 49 to 150 s each on 8 vCPUs (AMD EPYC).", "HSE06-D3(BJ) single points on 4 structures in our DFT code, with a search for lower electronic states (136 atoms): 132 s on one H100.", "search for the lowest product with the learned potential PET-MAD and D3(BJ) (136 atoms): 228 s on 16 vCPUs (AMD EPYC)."]}